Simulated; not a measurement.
{"formula": "GeSe2", "space_group": "I-42d", "property": "point defect", "of": {"defect": "N on Se's site"}, "method": {"name": "r²SCAN+rVV10 supercell at one k-point, searched from several starting structures in PBEsol, corrected for its size, and set against HSE06's band edges, with the energies of the states that are stable or nearly so from a larger supercell of 96 atoms", "program": "VASP 6.6.1, with our DFT code for the band edges and the permittivity, and pydefect 0.10.1 for the correction", "known_error": "Twenty-four acceptors' levels were 0.26 eV from measured ones on average, and mostly too deep, and localised holes were up to 0.8 eV too deep; formation energies were 0.5 eV off for Schottky and Frenkel pairs, nearly all in halides, and a like calculation of neutral oxygen vacancies was 0.8 eV off; those tests had no larger supercell, with which 21 acceptors' error fell from 0.22 to 0.16 eV."}, "notes": ["Charges from +1 to −1 were calculated, in a supercell of 48 atoms whose images lie 11.6 Å apart. There, at one mean-value k-point, away from Γ, VASP relaxed 14 defect structures with PBEsol, and then, with r²SCAN+rVV10, the best at each charge that the defect held. A relaxation stops, often at its first step in the second functional, once it is predicted to gain under 4 meV more in the first or 8 meV in the second, and that gain is counted. One that runs out of steps may have up to 50 meV left. The size correction (after Kumagai and Oba) uses a static permittivity of 9.4 to 10.5 by axis.", "N₂ is taken as no richer than at 1000 K and 1 bar, and all else is at 0 K.", "Only the nearest neighbours are listed, so longer bonds may be left out.", "The remaining notes are on the crystal's structure and ground state.", "The gap in r²SCAN+rVV10 is typically 20 to 30% too narrow, by our tests."], "caution": "Some of these results are doubtful; see the notes after them.", "values": {"host_band_gap_eV": 2.37, "stable_charges": [0, -1], "further_charges_may_be_stable": true, "transition_levels": [{"charges": "0/-1", "above_valence_band_eV": 0.55, "below_conduction_band_eV": 1.82, "kind": "hole localised at the defect"}], "formation_energy_with_fermi_level_at_valence_band_top_eV": {"+1": 3.07, "0": 3.02, "-1": 3.57}, "formation_energy_with_fermi_level_in_mid_gap_eV": 2.38, "growth_for_these_energies": {"favours_the_defect": "most", "chemical_potentials_from_elements_at_0_K_eV": {"N": -1.03, "Se": -0.42}, "in_equilibrium_with": ["N₂ gas at 1000 K and 1 bar", "solid GeSe from Alexandria"]}, "unpaired_electrons": {"0": 1, "-1": 0}, "capture_of_a_carrier": {"charge_before": 0, "captures": "electron", "zero_phonon_line_eV": 1.82, "relaxation_energy_eV": 0.38, "mean_phonon_energy_meV": 34, "huang_rhys_factor": 11.2, "classical_barrier_to_nonradiative_capture_eV": 1.36, "emission_peak_if_radiative_eV": 1.44, "emission_width_at_300_K_eV": 0.35}}, "structure": {"cell": {"a": 5.796, "c": 9.631}, "sites": [["Ge", "4a", 0, 0, 0], ["Se", "8d", 0.2475, 0.25, 0.125]], "relaxed_in": "r²SCAN+rVV10", "starting_structure": "a calculated one from the Materials Project"}, "ground_state": {"method": "r²SCAN+rVV10", "program": "our DFT code", "energy_above_hull_meV_per_atom": 0, "magnetic_order": "none"}, "notes_on_the_results": {"notes": ["Aligned by the mean electrostatic potential, HSE06's valence-band top lies 0.26 eV below r²SCAN+rVV10's, and its conduction-band bottom 0.30 eV above r²SCAN+rVV10's, whose gap is 1.80 eV with the supercell's settings. Unless it is said below, a deep level stays put while those edges move, so its depth changes by that edge's shift.", "With r²SCAN+rVV10, VASP also relaxed the states that are stable or nearly so in a larger supercell, of 96 atoms whose images lie 15.1 Å apart, and corrected them likewise. That changed their energies by −0.08 eV at +1, −0.09 eV at 0 with the hole trapped and −0.02 eV at −1. The results include those changes, while the structures, the relaxation that follows a capture and any other state's energy are the first cell's. Counting from the valence-band top, the first cell alone gave (0/−1) at 0.48 eV.", "At the level (0/−1) the hole is localised on a single N (one with 2 Ge neighbours). Its energy is taken from the orbital that it empties, in the distorted cell with that orbital filled, since r²SCAN would spread it out, and moves with the valence-band top from r²SCAN to HSE06. It isn't known whether the defect can turn positive, since no starting structure put a second hole into the first one's distortion.", "At a charge of −1, it has 2 Ge at 1.79 Å, where Se had 2 Ge at 2.37 Å, and lies 0.5 Å off the site. At a charge of 0 the defect has the localised hole. 58% of its orbital is on one N, with 14% on one Se nearby. The N's 2 bonds to Ge, of 1.79 Å, lengthen by 0.06 Å. The N moves 0.20 Å relative to those neighbours.", "At a charge of +1 it or the atoms near it can rearrange, but the best such structure that was found misses being stable by 0.05 eV where it comes nearest: it has 2 Ge at 1.89 to 1.94 Å and 1 Se at 1.95 Å, where Se had 2 Ge at 2.37 Å, and lies 1.5 Å off the site, and 2 Se atoms have moved 0.8 Å towards the defect's site.", "At a charge of 0 the defect can capture an electron from the conduction-band bottom, which frees 1.82 eV. The atoms then move, by 2.8 amu^½ Å in mass-weighted distance, and give 0.38 eV to phonons, so the emission peaks at 1.44 eV. Of that relaxation, 0.07 eV is the correction for the cell's size, mostly for the ions' polarisation beyond it. The motion and its forces are only those within the cell. By the forces that set off that motion, the phonons' mean energy is 34 meV, and so the Huang–Rhys factor is 11. That makes the band 0.27 eV wide at half its height in the cold, and 0.35 eV at 300 K. The two states' parabolas cross 1.4 eV up, which is the classical barrier to capture without light. Any error in HSE06's gap passes into these energies. Stiff modes rule the phonons' mean energy, so the Huang–Rhys factor is a lower bound. In our tests in GaN, this method's emission peaks were 0.15 to 0.9 eV too low.", "At a charge of +1 at least one starting structure didn't settle, or rearranged the whole cell, and is left out."]}, "run_times": {"this_property": ["Our DFT code, r²SCAN single point, 2 runs (6 atoms): 5 s (75 k-points) and 11 s (245 k-points) on 4 vCPUs (Intel Xeon 6975P-C).", "Our DFT code, r²SCAN single point with band energies, 3 runs (6 atoms): from 4 s (5×5×5 k-mesh, bands at 4 k-points) to 8 s (75 k-points, bands at 29 k-points) on 4 vCPUs, summing to 18 s.", "Our DFT code, HSE06 single point with band energies (6 atoms, 75 k-points, bands at 8 k-points): 40 s on 16 vCPUs (AMD EPYC).", "Our DFT code, r²SCAN DFPT Γ-point phonons, permittivity and Born charges with their ground state (6 atoms, 5×5×5 k-mesh, 5×5×5 k-mesh for the density and further k-points of its own for the field's response): 64 s on 4 vCPUs (Intel Xeon 6975P-C).", "pydefect, finite-size charge corrections, 23 runs: 2 to 3 s each on 4 vCPUs, summing to 48 s.", "Its runs, timed or not, include those on the perfect crystal, and any on an element, but not those behind its hull of competing phases."]}}